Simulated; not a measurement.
{"formula": "Mn5GeSi2", "space_group": "Amm2", "property": "magnetic moments under pressure", "method": {"name": "r²SCAN, from cells of slightly less and more volume with the shape and atoms relaxed, at 0 K", "program": "dft", "known_error": "In our tests of r²SCAN on three strongly magnetic metals, the net moment's fall with pressure was within 12% of the measured one in two of them, but three times too small in YFe₂, and in 29 crystals whose d ln m/d ln V was 1 or more, another meta-GGA found no magnetic order in half, and typically differed by a factor of two in the rest."}, "notes": ["r²SCAN can give V, Cr or Mn moments that are too large, or that the real metal lacks, and may then make it far too soft. In one test, on ten metals in which a third or more of the atoms were of those elements and had at least 1 μB, three bulk moduli were 24 to 43% below the measured ones, and the rest within 18%.", "The remaining notes are on the crystal's structure and ground state.", "r²SCAN can give a metal moments that are too large, or that the real one lacks, and can choose the wrong order.", "r²SCAN's large moments on Mn made several metals' volumes over 5% too large in our tests."], "structure": {"cell": {"a": 4.881, "b": 12.17, "c": 7.033}, "sites": [["Mn", "2a", 0, 0, 0.0072], ["Mn", "2b", 0.5, 0, 0.5], ["Mn", "4d", 0, 0.1183, 0.3792], ["Mn", "4e", 0.5, 0.1208, 0.1332], ["Mn", "8f", 0.253, 0.1649, 0.7528], ["Ge", "4d", 0, 0.1992, 0.0558], ["Si", "2a", 0, 0, 0.6557], ["Si", "2b", 0.5, 0, 0.8557], ["Si", "4e", 0.5, 0.1988, 0.4518]], "relaxed_in": "r²SCAN", "starting_structure": "a calculated one from the Materials Project"}, "values": {"log_moment_slope_with_log_volume": 0.75, "hydrostatic_bulk_modulus_GPa": 138}, "ground_state": {"method": "r²SCAN", "program": "dft", "energy_above_hull_meV_per_atom": 9, "magnetic_order": "ferromagnetic"}, "notes_on_the_results": {"notes": ["With 2% less and more volume (steps of 0.02 in ln V), and the shape and atoms relaxed, in the same magnetic order, the pressure changes by +2.95 and −2.59 GPa, which is a bulk modulus of 138 GPa. Each 1% of volume changes a by 0.37%, b by 0.30% and c by 0.33%.", "The integral of the spin density's size, which is 2.04 μB per atom, changes by −1.44% when squeezed and by +1.55% when stretched, so d ln m/d ln V is 0.75. The net moment changes by −0.159 and +0.182 μB per formula unit."]}, "run_times": {"this_property": ["r²SCAN relaxation in a fixed cell, 6 runs (16 atoms, 420 k-points, spin-polarised): from 54 s (1 step) to 1.8 min (4 steps) on 16 vCPUs (AMD EPYC), summing to 8.6 min."]}}